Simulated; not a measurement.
{"formula": "SrY2Pd3", "space_group": "P4/mmm", "property": "electric field gradients and quadrupole couplings", "method": {"name": "r²SCAN", "program": "our DFT code", "known_error": "In our tests on 74 crystals, 83 quadrupole couplings of various elements lay typically 10% from the measured ones, and within 25% four times in five, though small ones can be far off."}, "notes": ["The gradients are for atoms at rest. Vzz is the tensor's principal value of largest size. A coupling is the size of eQVzz/h, for the isotope's tabulated quadrupole moment Q (Stone, IAEA, INDC(NDS)-0833, 2021). A site's number counts its element's sites in the structure's order."], "caution": "Some of these results are doubtful; see the notes after them.", "structure": {"cell": {"a": 3.558, "c": 10.819}, "sites": [["Sr", "1a", 0, 0, 0], ["Y", "2g", 0, 0, 0.3402], ["Pd", "1d", 0.5, 0.5, 0.5], ["Pd", "2h", 0.5, 0.5, 0.202]], "relaxed_in": "r²SCAN", "starting_structure": "a calculated one from the Alexandria database"}, "values": {"sites": {"Sr": {"Vzz_1e21_V_per_m2": -4.44, "asymmetry": 0.0, "isotope": "87Sr", "quadrupole_coupling_size_MHz": 32.8, "highest_NQR_line_MHz": 5.46}, "Y": {"Vzz_1e21_V_per_m2": 2.62, "asymmetry": 0.0}, "Pd1": {"Vzz_1e21_V_per_m2": -1.99, "asymmetry": 0.0, "Vzz_axis": "along c (towards a neighbouring Pd)", "isotope": "105Pd", "quadrupole_coupling_size_MHz": 31.7, "highest_NQR_line_MHz": 9.52}, "Pd2": {"Vzz_1e21_V_per_m2": -2.71, "asymmetry": 0.0, "Vzz_axis": "along c (towards a neighbouring Pd)", "isotope": "105Pd", "quadrupole_coupling_size_MHz": 43.3, "highest_NQR_line_MHz": 13.0}}}, "ground_state": {"method": "r²SCAN", "program": "our DFT code", "energy_above_hull_meV_per_atom": 23, "magnetic_order": "none"}, "notes_on_the_results": {"notes": ["At Pd1, a coarser mesh of k-points changes the gradient by 18%.", "At Pd2, a coarser mesh of k-points changes the gradient by 9%.", "By Löwdin's projections, Pd1's d orbitals hold 9.34 electrons, and dxy + dx²−y² − (dxz + dyz)/2 − dz² is +0.01, with z along the axis of Vzz; Pd2's d orbitals hold 9.37 electrons, and dxy + dx²−y² − (dxz + dyz)/2 − dz² is −0.01, with z along the axis of Vzz. These counts move charge from anions to cations, so they compare only between sites with like neighbours, and to about 0.03 electron. A positive imbalance makes Vzz more positive, but uneven p orbitals, which aren't counted, often outweigh it.", "The gradient at Pd1 and Pd2 is what is left of large parts that cancel. In our repeats of gradients over 0.3 × 10²¹ V/m² that passed our other checks, our DFT code's and VASP's sizes differed by over a quarter at 3 of 36 sites of Pd and 12 of 55 of Pt.", "At Sr and Y, a coarser mesh of k-points may change the gradient by up to a quarter, or by 0.04 × 10²¹ V/m² where it is small."]}, "run_times": {"this_property": ["Our DFT code, r²SCAN single point with electric field gradients (6 atoms, 2,890 k-points): 12 s on 16 vCPUs (AMD EPYC).", "Our DFT code, r²SCAN single point with electric field gradients (6 atoms, 1,296 k-points): 18 s on 4 vCPUs (AMD EPYC).", "Our DFT code, r²SCAN single point (6 atoms, 600 k-points): 16 s on 4 vCPUs (AMD EPYC).", "Together these used 5.5 vCPU-minutes."]}}